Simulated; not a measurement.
{"formula": "TiCu5In2", "space_group": "P4/mmm", "property": "magnetic ground state among collinear orders", "method": {"name": "r²SCAN", "program": "dft", "known_error": "On metals with no moment on V to Ni or in an f shell in our tests, it told rightly whether a magnet has a net moment or is an antiferromagnet in 4 of 7, gave moments to 7 of 18 that have no magnetic order, and made weak magnets' moments several times too large. Its competing phases and elements may have used any of our builds. Put on one zero, their energies agreed within 0.13 meV per atom in nine of ten, but about one magnetic run in fifty ended in another state."}, "notes": ["The moments are spins alone, and a site's is that within a sphere whose radius is about 0.4 of its atom's shortest bond."], "caution": "Some of these results are doubtful; see the notes after them.", "structure": {"cell": {"a": 4.339, "c": 6.161}, "sites": [["Ti", "1a", 0, 0, 0], ["Cu", "1d", 0.5, 0.5, 0.5], ["Cu", "4i", 0, 0.5, 0.2561], ["In", "1b", 0, 0, 0.5], ["In", "1c", 0.5, 0.5, 0]], "relaxed_in": "r²SCAN", "starting_structure": "a calculated one from the Open Quantum Materials Database"}, "values": {"magnetic_order": "antiferromagnetic", "kind_of_order_is_decided_in_this_method": true, "net_moment_μB_per_formula_unit": 0.0, "site_moments_μB": {"Ti": [0.63, -0.63]}, "list_of_orders": [{"order": "the ground state's order (spins opposed in half of the Ti–Ti pairs at 4.37 Å)", "energy_meV_per_magnetic_atom": -1.8}, {"order": "parallel spins (0.4 μB on Ti)", "energy_meV_per_magnetic_atom": 0}, {"order": "spins opposed in all of the Ti–Ti pairs at 4.37 Å (0.4 μB on Ti)", "energy_meV_per_magnetic_atom": 0.8}, {"order": "no moments", "energy_meV_per_magnetic_atom": 3.7}]}, "ground_state": {"method": "r²SCAN", "program": "dft", "energy_above_hull_meV_per_atom": 57}, "notes_on_the_results": {"notes": ["By their coarse meshes of k-points, the list's energies can be several meV off.", "Spins are opposed in half of the Ti–Ti pairs at 4.34 Å and in all at 6.14 Å. The spins form alternating (101) layers, 3.5 Å apart. DFT often gives a metal weak moments that the real one lacks, so this one's may not be real.", "This is the lowest state found from seven collinear starts. The list's distances and energies, per Ti, are from rougher runs with fewer k-points, on the structure relaxed from parallel spins. With the two compared states relaxed and with the full k-points, this state lies 11.8 meV per Ti below parallel spins."]}}